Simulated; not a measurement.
{"formula": "Sr2CoPN", "space_group": "P2_1/m", "property": "magnetic ground state among collinear orders", "method": {"name": "r²SCAN", "program": "dft", "known_error": "On insulators without a U in our tests, it told rightly whether a magnet has a net moment or is an antiferromagnet in 124 of 135, missed measured ordered moments by 0.4 μB on average, and gave an order to 9 of 22 that really have none. Its competing phases and elements may have used any of our builds. Put on one zero, their energies agreed within 0.13 meV per atom in nine of ten, but about one magnetic run in fifty ended in another state."}, "notes": ["The moments are spins alone, and a site's is that within a sphere whose radius is about 0.4 of its atom's shortest bond.", "r²SCAN's large moments can open a gap in a chalcogenide or pnictide of Fe, Co or Ni that is really a metal, as FeSe is, though a real gap may also be over twice as wide.", "r²SCAN puts the magnetic metals Cr, Fe and Co too low in energy beside many of their compounds, so this crystal's energy above the hull may be too high."], "caution": "Some of these results are doubtful; see the notes after them.", "values": {"magnetic_order": "antiferromagnetic", "kind_of_order_is_decided_in_this_method": true, "net_moment_μB_per_formula_unit": 0.0, "site_moments_μB": {"Co": [1.68, -1.68], "N": [0.23, -0.23]}, "list_of_orders": [{"order": "the ground state's order (spins opposed in all of the Co–Co pairs at 3.91 Å, half at 4.77 Å, half at 4.86 Å and none at 6.50 Å)", "energy_meV_per_magnetic_atom": -173}, {"order": "spins opposed in all of the Co–Co pairs at 3.91 Å, half at 4.77 Å, half at 4.86 Å and all at 6.50 Å", "energy_meV_per_magnetic_atom": -168}, {"order": "spins opposed in none of the Co–Co pairs at 3.91 Å, all at 4.77 Å, all at 4.86 Å and none at 6.50 Å", "energy_meV_per_magnetic_atom": -0.7}, {"order": "spins opposed in none of the Co–Co pairs at 3.91 Å, all at 4.77 Å, none at 4.86 Å and all at 6.50 Å", "energy_meV_per_magnetic_atom": 0.0}, {"order": "parallel spins", "energy_meV_per_magnetic_atom": 0}]}, "structure": {"cell": {"a": 6.479, "b": 3.912, "c": 8.83, "beta": 109.77}, "sites": [["Sr", "2e", 0.1998, 0.25, 0.3836], ["Sr", "2e", 0.2238, 0.25, 0.9713], ["Co", "2e", 0.5208, 0.25, 0.7506], ["P", "2e", 0.6724, 0.25, 0.2977], ["N", "2e", 0.8099, 0.25, 0.8259]], "relaxed_in": "r²SCAN", "starting_structure": "a calculated one from the Alexandria database"}, "ground_state": {"method": "r²SCAN", "program": "dft", "energy_above_hull_meV_per_atom": 60}, "notes_on_the_results": {"notes": ["By their coarse meshes of k-points, the list's energies can be several meV off.", "Spins are opposed in all of the Co–Co pairs at 3.91 Å and in half at 4.76 Å. The spins form (010) layers 2.0 Å apart, two up and two down.", "This is the lowest state found from 11 collinear starts. The list's distances and energies, per Co, are from rougher runs with fewer k-points, on the structure to which parallel spins first relaxed. With the two compared states relaxed and with the full k-points, this state lies 160 meV per Co below parallel spins. The list leaves out further states, from +0.4 up. In the list, the states at −0.7, 0.0 and 0 are metals.", "Parallel spins gain 17.0 meV per Co by a distortion that changes the crystal's symmetry, to which an opposed order led, and the comparison allows for that."]}}